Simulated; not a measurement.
{"material": "amorphous Fe₇₅B₁₈Co₇", "nominal_atomic_percent": {"B": 18.0, "Co": 7.0, "Fe": 75.0}, "how_its_cells_were_made": "The learned potential PET-OMat-S 1.0 cooled 4 melts of about 100 atoms (starting temperature 2400 to 2600 K) at 67 to 71 K/ps, with its pressure corrected to DFT's, to 45% of their starting temperature, and then to 300 K in a few ps. VASP, in r²SCAN at one k-point, with collinear spin from a ferromagnetic start, then relaxed each glass's atoms and volume at 0 K. So fast a quench leaves more disorder than a real glass has, and the composition may really crystallise or unmix.", "cell": "Number 4 of 4. One cell's values scatter about the glass's.", "atoms_in_the_cell": {"B": 19, "Co": 7, "Fe": 77}, "structure": {"method": "A learned potential's quench, relaxed in r²SCAN by VASP.", "cubic_cell_side_angstrom": 10.319, "positions_angstrom": {"B": [[1.23, 6.19, 0.98], [10.01, 6.64, 3.71], [4.35, 5.87, 9.67], [6.64, 2.77, 1.06], [3.08, 2.25, 5.54], [10.17, 3.31, 0.82], [5.72, 1.3, 8.04], [9.42, 8.6, 9.42], [5.78, 4.88, 6.62], [2.45, 9.13, 9.36], [6.41, 6.78, 3.28], [2.86, 2.38, 2.31], [3.93, 5.3, 3.85], [1.32, 2.28, 3.02], [3.01, 2.42, 0.6], [5.47, 8.35, 8.22], [3.65, 9.14, 2.35], [7.47, 6.06, 9.78], [9.86, 6.09, 6.53]], "Co": [[2.13, 8.52, 7.08], [3.92, 0.75, 1.71], [7.03, 6.16, 1.49], [0.82, 7.34, 5.35], [8.02, 4.28, 8.79], [8.65, 6.97, 5.24], [3.61, 7.57, 8.71]], "Fe": [[4.3, 9.4, 0.15], [8.88, 3.2, 5.27], [2.97, 7.55, 1.11], [1.03, 1.62, 1.03], [2.27, 8.64, 3.97], [9.06, 6.42, 8.36], [7.89, 5.06, 6.5], [1.52, 3.09, 9.27], [6.54, 3.49, 5.17], [0.82, 9.98, 5.56], [5.74, 8.52, 2.08], [7.23, 2.11, 9.54], [8.33, 9.68, 5.94], [6.12, 9.85, 6.78], [4.05, 10.08, 8.08], [10.03, 3.92, 7.38], [1.92, 9.66, 1.16], [0.05, 4.96, 9.84], [2.84, 6.15, 5.43], [4.29, 3.99, 5.53], [4.41, 8.06, 6.22], [3.75, 3.85, 9.66], [6.02, 6.11, 8.23], [3.71, 2.42, 7.72], [7.59, 2.0, 7.03], [6.69, 8.44, 4.46], [7.94, 10.02, 2.85], [9.83, 3.07, 2.93], [5.77, 4.68, 3.05], [2.67, 0.9, 9.61], [1.81, 4.04, 1.39], [4.75, 2.18, 3.81], [6.22, 0.8, 1.58], [9.76, 1.1, 6.92], [6.98, 7.58, 6.66], [8.75, 1.5, 1.17], [8.34, 7.55, 2.71], [6.78, 0.87, 4.65], [2.56, 3.74, 3.9], [8.48, 0.08, 8.74], [4.28, 7.31, 3.48], [7.51, 8.14, 8.81], [0.97, 7.72, 9.65], [2.64, 0.88, 3.73], [3.23, 0.15, 5.88], [8.22, 4.11, 0.94], [0.31, 4.95, 4.97], [0.6, 7.81, 2.19], [2.05, 3.9, 6.59], [9.91, 8.43, 7.27], [2.34, 5.67, 9.68], [5.86, 3.44, 7.95], [7.6, 9.0, 0.69], [7.39, 2.6, 3.05], [9.82, 9.54, 0.99], [10.03, 5.3, 2.11], [5.67, 7.33, 10.24], [0.9, 2.23, 5.09], [9.16, 1.08, 4.43], [9.68, 8.8, 4.12], [1.27, 6.14, 7.61], [4.93, 1.75, 9.92], [9.57, 2.37, 9.29], [3.84, 5.28, 7.57], [1.67, 1.43, 7.35], [4.68, 3.14, 1.65], [6.22, 10.07, 9.37], [5.97, 4.54, 10.31], [9.17, 6.95, 0.43], [0.45, 0.29, 2.95], [5.61, 6.11, 5.09], [4.77, 9.84, 4.05], [1.92, 6.02, 3.11], [0.56, 10.25, 9.13], [3.94, 5.44, 1.48], [5.14, 1.62, 6.11], [8.18, 5.13, 3.76]]}}, "density": {"method": "The volume that VASP's r²SCAN gave after the learned potential's quench.", "known_error": "Against 31 measured amorphous metals it was 3% high on average, and its root-mean-square error in a change was 9%.", "g_per_cm3": 7.43}}